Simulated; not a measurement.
{"series": "Ions by the loss of C6H6 from M(C6H6)2, in the gas", "what_changes": "the central atom, M", "about": "These values are gathered from the members' own records, and the series may have further members that aren't given here. A pair of members is compared in the methods that have both. The methods disagree on it if two put it in opposite orders, each by more than any stated margin, and it's otherwise too close to tell if one is within that margin. Signs are counted likewise. A percentage is null where the mean size is within the margin. Agreement between methods doesn't show that they're right.", "quantities": [{"quantity": "the threshold at 0 K of dissociative ionisation, in eV", "methods_and_checks": ["A threshold is the least energy that an electron has to bring for the parts at rest, with no barrier or resonance calculated, and a negative one means that the step gives out energy. Single points in PySCF, in a triple-zeta basis with diffuse functions (quadruple zeta for CCSD(T)), on ωB97X-D3(BJ) structures, with a shared spin–orbit shift and, unless the value is vertical, zero-point energy. A member may never have been made. Each ion has the lowest form that any start reached. Other isomers weren't searched for, and may lie lower. The check that follows covers only the members that are marked as within it. On 16 measured thresholds of dissociative ionisation (of halomethanes, three hydrides and three carbonyls), ωB97M-V is off by a mean of 0.25 eV (2.1%), which passes the limit of 3% that was set beforehand, as do its trends."], "members": [{"member": "e⁻ + Mo(C6H6)2 → Mo(C6H6)⁺ + C6H6 + 2 e⁻", "ωB97M-V": 9.22, "PBE0-D3(BJ)": 9.29, "r²SCAN-D4": 9.34, "B2GP-PLYP-D3(BJ)": 9.73}, {"member": "e⁻ + W(C6H6)2 → W(C6H6)⁺ + C6H6 + 2 e⁻", "ωB97M-V": 9.91, "PBE0-D3(BJ)": 10.02, "r²SCAN-D4": 10.08, "B2GP-PLYP-D3(BJ)": 10.43}, {"member": "e⁻ + Ru(C6H6)2 → Ru(C6H6)⁺ + C6H6 + 2 e⁻", "ωB97M-V": 8.01, "PBE0-D3(BJ)": 8.17, "r²SCAN-D4": 8.37, "B2GP-PLYP-D3(BJ)": 8.76}], "agreement": {"margin": 0.05, "all methods": {"on_each_member's_sign": {"agree": 3, "disagree": 0}, "on_each_pair's_order": {"agree": 3, "disagree": 0}}, "PBE0-D3(BJ) against ωB97M-V": {"on_each_member's_sign": {"agree": 3, "disagree": 0}, "on_each_pair's_order": {"agree": 3, "disagree": 0}, "mean_difference": 0.113, "mean_absolute_difference_as_percent_of_the_mean_size": 1.3, "mean_absolute_difference_in_changes_between_members_as_percent_of_their_mean_size": 4.7}, "r²SCAN-D4 against ωB97M-V": {"on_each_member's_sign": {"agree": 3, "disagree": 0}, "on_each_pair's_order": {"agree": 3, "disagree": 0}, "mean_difference": 0.217, "mean_absolute_difference_as_percent_of_the_mean_size": 2.4, "mean_absolute_difference_in_changes_between_members_as_percent_of_their_mean_size": 12.6}, "B2GP-PLYP-D3(BJ) against ωB97M-V": {"on_each_member's_sign": {"agree": 3, "disagree": 0}, "on_each_pair's_order": {"agree": 3, "disagree": 0}, "mean_difference": 0.593, "mean_absolute_difference_as_percent_of_the_mean_size": 6.6, "mean_absolute_difference_in_changes_between_members_as_percent_of_their_mean_size": 12.6}}}, {"quantity": "the threshold at 0 K of dissociative attachment, with the electron on what remains, in eV", "methods_and_checks": ["A threshold is the least energy that an electron has to bring for the parts at rest, with no barrier or resonance calculated, and a negative one means that the step gives out energy. Single points in PySCF, in a triple-zeta basis with diffuse functions (quadruple zeta for CCSD(T)), on ωB97X-D3(BJ) structures, with a shared spin–orbit shift and, unless the value is vertical, zero-point energy. A member may never have been made. Each ion has the lowest form that any start reached. Other isomers weren't searched for, and may lie lower. Thresholds of attachment aren't checked against measurements."], "members": [{"member": "e⁻ + Mo(C6H6)2 → Mo(C6H6)⁻ + C6H6", "ωB97M-V": 2.98, "PBE0-D3(BJ)": 2.96, "r²SCAN-D4": 2.94, "B2GP-PLYP-D3(BJ)": 3.22}, {"member": "e⁻ + W(C6H6)2 → W(C6H6)⁻ + C6H6", "note": "The quartet of W(C6H6)⁻ lies too close to its doublet to be sure of its spin.", "ωB97M-V": 3.29, "PBE0-D3(BJ)": 3.25, "r²SCAN-D4": 3.17, "B2GP-PLYP-D3(BJ)": 3.47}, {"member": "e⁻ + Ru(C6H6)2 → Ru(C6H6)⁻ + C6H6", "ωB97M-V": 1.6, "PBE0-D3(BJ)": 1.45, "r²SCAN-D4": 1.39, "B2GP-PLYP-D3(BJ)": 1.92}], "agreement": {"margin": 0.05, "all methods": {"on_each_member's_sign": {"agree": 3, "disagree": 0}, "on_each_pair's_order": {"agree": 3, "disagree": 0}}, "PBE0-D3(BJ) against ωB97M-V": {"on_each_member's_sign": {"agree": 3, "disagree": 0}, "on_each_pair's_order": {"agree": 3, "disagree": 0}, "mean_difference": -0.07, "mean_absolute_difference_as_percent_of_the_mean_size": 2.7, "mean_absolute_difference_in_changes_between_members_as_percent_of_their_mean_size": 7.7}, "r²SCAN-D4 against ωB97M-V": {"on_each_member's_sign": {"agree": 3, "disagree": 0}, "on_each_pair's_order": {"agree": 3, "disagree": 0}, "mean_difference": -0.123, "mean_absolute_difference_as_percent_of_the_mean_size": 4.7, "mean_absolute_difference_in_changes_between_members_as_percent_of_their_mean_size": 10.1}, "B2GP-PLYP-D3(BJ) against ωB97M-V": {"on_each_member's_sign": {"agree": 3, "disagree": 0}, "on_each_pair's_order": {"agree": 3, "disagree": 0}, "mean_difference": 0.247, "mean_absolute_difference_as_percent_of_the_mean_size": 9.4, "mean_absolute_difference_in_changes_between_members_as_percent_of_their_mean_size": 8.3}}}]}